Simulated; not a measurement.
{"formula": "MnSi2O5", "space_group": "C2/c", "property": "band gap and magnetic moments under pressure", "method": {"name": "r²SCAN+U (U = 1.7 eV on Mn), from cells of slightly less and more volume with the shape and atoms relaxed, at 0 K", "program": "dft", "known_error": "In our tests of r²SCAN on nine mostly stiff crystals without moments, the gap's dE/d ln V was on average 1.0 eV from the measured one and its dE/dP 7 meV per GPa, though a soft crystal's error per GPa can be many times that, and those tests say nothing of a magnet's slopes."}, "notes": ["The remaining notes are on the crystal's structure and ground state.", "The measured crystal that matches it was made under high pressure, and may be only metastable at normal pressure.", "In our tests on oxides of divalent Mn or Ni, the gap in r²SCAN with a U was mostly too narrow, by up to 1.8 eV.", "r²SCAN+U can choose the wrong magnetic order, or give one to a crystal that really has none."], "caution": "Some of these results are doubtful; see the notes after them.", "values": {"gap_slope_with_pressure_meV_per_GPa": null, "gap_slope_with_log_volume_eV": null, "least_direct_gap_slope_with_log_volume_eV": null, "log_moment_slope_with_log_volume": 0.06, "hydrostatic_bulk_modulus_GPa": 138}, "structure": {"cell": {"a": 6.36, "b": 8.152, "c": 6.598, "beta": 114.64}, "sites": [["Mn", "4e", 0, 0.32, 0.25], ["Si", "4a", 0, 0, 0], ["Si", "4e", 0, 0.6758, 0.25], ["O", "4e", 0, 0.0649, 0.25], ["O", "8f", 0.0892, 0.2081, 0.6006], ["O", "8f", 0.1986, 0.4496, 0.9062]], "relaxed_in": "r²SCAN+U (U = 1.7 eV on Mn)", "starting_structure": "a measured one from the Crystallography Open Database"}, "ground_state": {"method": "r²SCAN+U", "program": "dft", "energy_above_hull_meV_per_atom": 73, "band_gap_eV": 4.33, "magnetic_order": "antiferromagnetic"}, "notes_on_the_results": {"notes": ["With 2% less and more volume (steps of 0.02 in ln V), and the shape and atoms relaxed, in the same magnetic order, the pressure changes by +2.97 and −2.53 GPa, which is a bulk modulus of 138 GPa. Each 1% of volume changes a by 0.77%, b by 0.06% and c by 0.36%, and the angles too.", "The r²SCAN+U gap changes by +82 meV when squeezed and by −107 meV when stretched. Those make no single slope. The squeezed side alone gives a dE/d ln V of −4.10 eV and the stretched side −5.35, and neither counts as a result.", "The least direct gap changes by +34 meV when squeezed and by −51 meV when stretched. Those make no single slope. The squeezed side alone gives a dE/d ln V of −1.71 eV and the stretched side −2.53, and neither counts as a result.", "The integral of the spin density's size, which is 0.62 μB per atom, changes by −0.13% when squeezed and by +0.12% when stretched, so d ln m/d ln V is 0.06."]}, "run_times": {"this_property": ["r²SCAN+U relaxation in a fixed cell, 9 runs (16 atoms, 294 k-points, spin-polarised): from 26 s (4 steps) to 57 s (5 steps) on 16 vCPUs (AMD EPYC), summing to 6.2 min.", "r²SCAN+U single point with band energies, 3 runs (16 atoms, 294 k-points, spin-polarised): from 15 s to 26 s (both of those: bands at 72 k-points) on 16 vCPUs (AMD EPYC), summing to 63 s.", "Together these used 1.9 vCPU-hours."]}}